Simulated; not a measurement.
{"formula": "NdPtGe2", "space_group": "Immm", "property": "orbital make-up of the electronic states", "method": {"name": "r²SCAN, with Löwdin's projections of the states", "program": "our DFT code", "known_error": "In our tests on 61 crystals, our DFT code and VASP agreed within 0.05 eV on a centre and 1 point on a share nine times in ten, but another choice of orbitals often changes a share by 10 to 60% of itself, and typically moves a centre by 0.1 eV, or by 0.3 for an early metal's d and 0.7 for a metal's p."}, "notes": ["Our DFT code projects the states on free atoms' orbitals, made orthogonal by Löwdin's method, and our own script averages over energy, so counts and shares are approximate.", "A shell's centre is the mean energy of the middle 80% of its filled states, over all its element's atoms, and its marks are the means around their 10% and 90% points. Its count includes its share of the bonds, so a formally empty shell has one too.", "Energies are from the Fermi level, and states are counted down to −12 eV, or −17 for Nd 5d, Ge 4s and Ge 4p. A shell may have gaps between its marks, so its centre is a mean and needn't be a level. Weight in a distant band can pull a mark far out, and the centre too.", "Densities of states are of both spins, and are converged to about 5%, except beside narrow peaks and in dips. Those at the Fermi level are averaged over about 0.1 eV, so beside a steep edge they take in its tail.", "The rest of the states lies in shells that aren't named, such as most elements' outer s, or in no orbital, as between the atoms. Most metals' empty p shells aren't projected on, so their neighbours' counts and shares take in part of that weight.", "The d shell of Nd is wide enough to take in part of the neighbours' states, so its weight in the filled states and at the Fermi level can be too high.", "These states are calculated without spin–orbit coupling, which would split Pt 5d.", "The remaining notes are on the crystal's structure and ground state.", "Nd is calculated as trivalent, with its 4f electrons held in the core, so their moment and levels are left out. Its PAW file is pslibrary's, regenerated with an added f projector that was set by agreement with VASP.", "The ground state's values with spin–orbit coupling are our DFT code's without it, plus the changes that VASP finds in r²SCAN, since our DFT code can't add it with our PAW files that hold 4f electrons in the core."], "caution": "The crystal's structure or ground state is in some doubt; see the notes after the results.", "values": {"filled_shells": {"Nd 5d": {"electrons_per_atom": 2.2, "centre_eV": -2.9, "lower_mark_eV": -8.4, "upper_mark_eV": -0.6}, "Pt 5d": {"electrons_per_atom": 8.9, "centre_eV": -4.16, "lower_mark_eV": -5.9, "upper_mark_eV": -2.3}, "Ge 4s": {"electrons_per_atom": 1.4, "centre_eV": -9.0, "lower_mark_eV": -11.1, "upper_mark_eV": -3.3}, "Ge 4p": {"electrons_per_atom": 2.8, "centre_eV": -3.45, "lower_mark_eV": -7.1, "upper_mark_eV": -0.9}}, "states_at_the_fermi_level_per_eV_per_atom": 0.29, "mean_states_per_eV_per_atom_in_ranges_from_the_fermi_level": {"−1.5 to 0 eV": 0.42, "−0.3 to 0 eV": 0.28, "0 to 0.3 eV": 0.29, "0 to 1.5 eV": 0.31}, "shares_at_the_fermi_level_percent": {"Ge 4p": 37, "Nd 5d": 36, "Pt 5d": 14, "Ge 4s": 5, "the rest": 7}, "states_at_the_fermi_level_per_eV_per_atom_of_its_element": {"Nd 5d": 0.42, "Pt 5d": 0.17, "Ge 4s": 0.03, "Ge 4p": 0.21}}, "structure": {"cell": {"a": 4.432, "b": 8.806, "c": 16.556}, "sites": [["Nd", "4g", 0, 0.2422, 0], ["Nd", "4i", 0, 0, 0.2025], ["Pt", "8l", 0, 0.2461, 0.3505], ["Ge", "4i", 0, 0, 0.4264], ["Ge", "4j", 0.5, 0, 0.0742], ["Ge", "8l", 0, 0.3493, 0.1989]], "relaxed_in": "r²SCAN", "starting_structure": "a calculated one from the Materials Project"}, "ground_state": {"method": "r²SCAN", "program": "our DFT code", "energy_above_hull_meV_per_atom": 0, "magnetic_order_without_4f_moments": "none"}, "notes_on_the_results": {"notes": ["Within 1.5 eV of the Fermi level the density of states, per eV and atom and averaged over about 0.1 eV, is highest (0.63) at −1.45 eV. Within 1.5 eV of the Fermi level it is lowest (0.25) at +0.45 eV.", "The remaining notes are on the crystal's structure and ground state.", "Learned potentials relaxed some other structures of this formula and put them higher, and DFT didn't calculate them, so one may still be lower."]}, "run_times": {"this_property": ["Our DFT code, r²SCAN single point with density of states (16 atoms, 8×8×8 k-mesh, 15×15×15 k-mesh for the density of states): 2.5 min on 16 vCPUs (AMD EPYC)."]}}